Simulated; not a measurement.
{"formula": "Y2HfO5", "space_group": "C2/c", "property": "effective masses", "method": {"name": "r²SCAN without spin–orbit coupling or phonons, as the bare bands' conductivity masses, averaged over each edge's carriers at 300 K", "program": "The DFT code and BoltzTraP2 26.3.1", "known_error": "In our tests against HSE06 with spin–orbit coupling, r²SCAN's mean masses were 8% off for the electrons of 12 semiconductors and 13% off for the holes of nine, which were mostly too light."}, "notes": ["A carrier's mass is the harmonic mean over directions.", "The distance to the next band is the least at one k-point, among the states within 0.1 eV of the edge.", "Coordinates of k are in the reciprocal axes of the conventional cell.", "The remaining notes are on the crystal's structure and ground state.", "The gap in r²SCAN is typically 20 to 30% too narrow, by our tests."], "caution": "The crystal's structure or ground state is in some doubt; see the notes after the results.", "values": {"electron_mass_mₑ": 2.3, "electron_masses_by_direction_mₑ": {"along b": 1.1, "along c": 3.1, "normal to the bc plane": 16}, "electron_density_of_states_mass_mₑ": 5.7, "effective_density_of_conduction_states_at_300_K_per_cm3": 3.4e+20, "conduction_bottom_at": "zone-boundary point k = (0.5, 0.5, 0)", "distance_to_the_next_conduction_band_eV": 0.29, "hole_mass_mₑ": 2.8, "hole_masses_by_direction_mₑ": {"at 7° from the normal to the ab plane": 1.8, "at 7° from a": 3.3, "along b": 4.7}, "hole_density_of_states_mass_mₑ": 6.1, "effective_density_of_valence_states_at_300_K_per_cm3": 3.8e+20, "valence_top_at": "zone-boundary point k = (1, 0, 0)", "distance_to_the_next_valence_band_eV": 0.0}, "structure": {"cell": {"a": 11.781, "b": 5.483, "c": 7.63, "beta": 113.63}, "sites": [["Y", "8f", 0.1397, 0.4939, 0.2527], ["Hf", "4a", 0, 0, 0], ["O", "4e", 0, 0.1773, 0.25], ["O", "8f", 0.0747, 0.3261, 0.9573], ["O", "8f", 0.174, 0.1541, 0.6461]], "relaxed_in": "r²SCAN", "starting_structure": "a calculated one from the Materials Project"}, "ground_state": {"method": "r²SCAN", "program": "dft", "energy_above_hull_meV_per_atom": 65, "magnetic_order": "none"}, "notes_on_the_results": {"notes": ["The remaining notes are on the crystal's structure and ground state.", "Another structure of this formula, one from the Materials Project in space group Pnma, lies 33 meV per atom below the crystal."]}, "run_times": {"this_property": ["r²SCAN single point with band energies, 5 runs (16 atoms, 45 k-points): from 8 s (bands at 72 k-points) to 30 s (bands at 296 k-points) on 16 vCPUs (AMD EPYC), summing to 99 s.", "BoltzTraP2, band interpolation and Boltzmann transport (16 atoms, 7 bands, 594 irreducible k-points): 9 s on 4 vCPUs (AMD EPYC).", "Together these used 27 vCPU-minutes."]}}